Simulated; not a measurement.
{"formula": "Ti5Sn2Sb", "space_group": "Pbam", "property": "orbital make-up of the electronic states", "method": {"name": "r²SCAN, with Löwdin's projections of the states", "program": "our DFT code", "known_error": "In our tests on 61 crystals, our DFT code and VASP agreed within 0.05 eV on a centre and 1 point on a share nine times in ten, but another choice of orbitals often changes a share by 10 to 60% of itself, and typically moves a centre by 0.1 eV, or by 0.3 for an early metal's d and 0.7 for a metal's p."}, "notes": ["Our DFT code projects the states on free atoms' orbitals, made orthogonal by Löwdin's method, and our own script averages over energy, so counts and shares are approximate.", "A shell's centre is the mean energy of the middle 80% of its filled states, over all its element's atoms, and its marks are the means around their 10% and 90% points. Its count includes its share of the bonds, so a formally empty shell has one too.", "Energies are from the Fermi level, and states are counted down to −17 eV. A shell may have gaps between its marks, so its centre is a mean and needn't be a level. Weight in a distant band can pull a mark far out, and the centre too.", "Densities of states are of both spins, and are converged to about 5%, except beside narrow peaks and in dips. Those at the Fermi level are averaged over about 0.1 eV, so beside a steep edge they take in its tail.", "The rest of the states lies in shells that aren't named, such as most elements' outer s, or in no orbital, as between the atoms. Most metals' empty p shells aren't projected on, so their neighbours' counts and shares take in part of that weight.", "These states are calculated without spin–orbit coupling, which would split Sb 5p and Sn 5p.", "The remaining notes are on the crystal's structure and ground state.", "r²SCAN can give a metal moments that are too large, or that the real one lacks, and can choose the wrong order."], "caution": "The crystal's structure or ground state is in some doubt; see the notes after the results.", "values": {"filled_shells": {"Ti 3d": {"electrons_per_atom": 3.0, "centre_eV": -1.44, "lower_mark_eV": -4.3, "upper_mark_eV": -0.3}, "Sn 5s": {"electrons_per_atom": 1.4, "centre_eV": -8.05, "lower_mark_eV": -9.1, "upper_mark_eV": -4.8}, "Sn 5p": {"electrons_per_atom": 3.1, "centre_eV": -3.01, "lower_mark_eV": -5.6, "upper_mark_eV": -1.1}, "Sb 5s": {"electrons_per_atom": 1.5, "centre_eV": -10.57, "lower_mark_eV": -11.2, "upper_mark_eV": -7.4}, "Sb 5p": {"electrons_per_atom": 3.7, "centre_eV": -3.98, "lower_mark_eV": -5.6, "upper_mark_eV": -1.9}}, "states_at_the_fermi_level_per_eV_per_atom": 0.61, "mean_states_per_eV_per_atom_in_ranges_from_the_fermi_level": {"−1.5 to 0 eV": 0.93, "−0.3 to 0 eV": 0.72, "0 to 0.3 eV": 0.69, "0 to 1.5 eV": 1.01}, "shares_at_the_fermi_level_percent": {"Ti 3d": 86, "Sn 5p": 5, "Sb 5p": 1, "the rest": 7}, "states_at_the_fermi_level_per_eV_per_atom_of_its_element": {"Ti 3d": 0.85, "Sn 5s": 0.01, "Sn 5p": 0.12, "Sb 5s": 0.014, "Sb 5p": 0.071}}, "structure": {"cell": {"a": 5.772, "b": 11.014, "c": 4.71}, "sites": [["Ti", "2a", 0, 0, 0], ["Ti", "4g", 0.1688, 0.2357, 0], ["Ti", "4h", 0.1383, 0.6002, 0.5], ["Sn", "4h", 0.1168, 0.8527, 0.5], ["Sb", "2c", 0, 0.5, 0]], "relaxed_in": "r²SCAN", "starting_structure": "a calculated one from the Alexandria database"}, "ground_state": {"method": "r²SCAN", "program": "our DFT code", "energy_above_hull_meV_per_atom": 90, "magnetic_order": "ferromagnetic", "kind_of_order_is_decided_in_this_method": false}, "notes_on_the_results": {"notes": ["Within 1.5 eV of the Fermi level the density of states, per eV and atom and averaged over about 0.1 eV, is highest (1.38) at +1.35 eV. Within 1.5 eV of the Fermi level it is lowest (0.61) at −0.05 eV.", "The remaining notes are on the crystal's structure and ground state.", "The magnetic order is undecided, since the lowest states are too close to rank with confidence."]}, "run_times": {"this_property": ["Our DFT code, r²SCAN single point with density of states (16 atoms, 192 k-points, 1,008-point k-mesh for the density of states, spin-polarised): 1.9 min on 16 vCPUs (AMD EPYC)."]}}